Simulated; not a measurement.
{"formula": "SrZn13", "space_group": "Fm-3c", "property": "pair of antisites", "of": {"defect": "Sr and Zn on each other's sites", "ends_as": "another defect, in which an exchanged atom lies far from the site that it was given", "charge": 0}, "method": {"name": "r²SCAN supercell, relaxed in a fixed cell", "program": "dft", "known_error": "It wasn't checked against measurement; in our tests larger cells changed it by up to 0.52 eV, and may change it by more where the two atoms aren't neighbours or leave their sites."}, "notes": ["Two nearby atoms of unlike elements, from among Sr and Zn, were exchanged in a supercell of 56 atoms that repeats every 8.6 Å, and all atoms were relaxed in the fixed cell.", "An element's sites are numbered in the order in which the structure lists them."], "caution": "Some of these results are doubtful; see the notes after them.", "structure": {"cell": {"a": 12.094}, "sites": [["Sr", "8a", 0.25, 0.25, 0.25], ["Zn", "8b", 0, 0, 0], ["Zn", "96i", 0, 0.1198, 0.1791]], "relaxed_in": "r²SCAN", "starting_structure": "a measured one from the Crystallography Open Database"}, "values": {"energy_to_exchange_two_nearby_atoms_eV": 2.42}, "ground_state": {"method": "r²SCAN", "program": "dft", "energy_above_hull_meV_per_atom": 2, "magnetic_order": "none"}, "notes_on_the_results": {"notes": ["The cheapest pair that stays exchanged is Sr–Zn1 (5.24 Å), whose exchange takes 2.42 eV.", "The exchanged Zn ends 1.5 Å and the exchanged Sr ends 1.6 Å from the site that it was given, so the energy is that of what the swap turns into, and not of a plain pair of antisites. The distances that shorten by 0.4 Å or more, to under 3.6 Å, are 6 Zn–Zn from 3.52 to 2.52 Å, 3 Sr–Zn from 4.14 to 3.34 Å, 3 Sr–Zn from 4.14 to 3.58 Å, 9 Zn–Zn from 3.54 to 2.81 Å, 3 Zn–Zn from 6.06 to 2.78 Å, 3 Zn–Zn from 3.59 to 3.03 Å and 9 more, which may include new bonds. In all, 4 Zn and 1 Sr move by 1.5 to 1.9 Å.", "One Zn lies 6.6 Å away, about as far as the supercell reaches, yet its bond to one Zn, which is 5.1 Å from the defect, goes from 2.90 to 3.03 Å. So the distortion may be that of the defect and its copies together, and a lone one's may differ. A learned potential (PET-OMat) gave DFT its first guesses, and found no other low minimum by pushing the atoms around this pair, leaving aside any in which it goes back. Also relaxed: Sr–Zn2 (5.47 Å), 1.44 eV higher. Sr–Zn2 (3.52 Å) and another Sr–Zn2 (3.52 Å) don't count, since on relaxing one of the two atoms goes back to its own site."]}, "run_times": {"this_property": ["The learned potential PET-OMat, relaxations of a supercell with an antisite pair, 2 runs (56 atoms, 2 defect positions): 57 to 85 s each on 16 vCPUs (AMD EPYC).", "r²SCAN relaxation in a fixed cell, 5 runs (56 atoms, 25 k-points): from 19 s (4 steps) to 3.8 min (20 steps) on 16 vCPUs (AMD EPYC), summing to 7.2 min.", "r²SCAN single point, 3 runs: from 27 s (28 atoms, 400 k-points) to 5.0 min (56 atoms, 200 k-points) on 16 vCPUs (AMD EPYC), summing to 7.2 min.", "r²SCAN single point (28 atoms, 50 k-points): 20 s on 4 vCPUs (AMD EPYC).", "Together these used 4.5 vCPU-hours.", "Its runs, timed or not, include those on the perfect crystal."]}}